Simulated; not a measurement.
{"formula": "C16H16N4O4", "space_group": "P-1", "property": "Bader charges", "method": {"name": "r²SCAN+rVV10, with Bader's analysis of the density", "program": "our DFT code", "known_error": "In our tests on over 100 crystals, our DFT code's and VASP's mean charges of an element differed by 0.01 e in the median, and by about 0.3 e at most, in perchlorates, where our DFT code's match a calculation with all the electrons."}, "notes": ["Sites are numbered by element in the order of the structure's list, and are given only where an element's atoms differ by 0.05 e or more.", "A Bader charge is not an oxidation state: in a salt it's usually smaller, and in an alloy it also counts how the atoms share the space.", "Our own script averages the atoms' charges, and gives any maximum of the density on a bond between two like atoms of a non-metal or metalloid to those atoms.", "The remaining notes are on the crystal's structure and ground state.", "In a crystal of molecules, the gap in r²SCAN+rVV10 was typically 35 to 45% narrower than by G₀W₀ in our tests."], "values": {"mean_charges_e": {"C": 0.36, "H": 0.3, "O": -1.28, "N": -1.35}, "charges_of_unlike_sites_e": {"C1": -0.04, "C2": -0.01, "C3": -0.01, "C4": -0.04, "C5": -0.01, "C6": -0.03, "C7": 1.3, "C8": 1.72, "H1": 0.08, "H2": 0.08, "H3": 0.09, "H4": 0.5, "H5": 0.05, "H6": 0.51, "H7": 0.53, "H8": 0.53}, "mean_basin_volumes_Å3": {"C": 9.1, "H": 4.0, "O": 16.2, "N": 15.4}}, "structure": {"cell": {"a": 5.313, "b": 7.947, "c": 8.822, "alpha": 71.56, "beta": 79.37, "gamma": 72.93}, "sites": [["C", "2i", 0.0465, 0.311, 0.0316], ["C", "2i", 0.0499, 0.8111, 0.5315], ["C", "2i", 0.1295, 0.0734, 0.578], ["C", "2i", 0.1353, 0.5721, 0.0758], ["C", "2i", 0.1781, 0.8837, 0.6089], ["C", "2i", 0.1799, 0.3831, 0.1065], ["C", "2i", 0.273, 0.1511, 0.6562], ["C", "2i", 0.2827, 0.6487, 0.1563], ["H", "2i", 0.0832, 0.1639, 0.055], ["H", "2i", 0.0933, 0.6637, 0.555], ["H", "2i", 0.3197, 0.7905, 0.691], ["H", "2i", 0.3026, 0.9495, 0.8719], ["H", "2i", 0.3212, 0.2927, 0.1896], ["H", "2i", 0.2922, 0.3785, 0.4662], ["H", "2i", 0.4177, 0.3667, 0.6407], ["H", "2i", 0.4908, 0.108, 0.8373], ["O", "2i", 0.2853, 0.815, 0.0971], ["O", "2i", 0.3956, 0.5425, 0.2786], ["N", "2i", 0.3094, 0.3166, 0.5858], ["N", "2i", 0.3716, 0.0552, 0.7932]], "relaxed_in": "r²SCAN+rVV10", "starting_structure": "a measured one from the Crystallography Open Database"}, "ground_state": {"method": "r²SCAN+rVV10", "program": "our DFT code", "energy_above_hull_meV_per_atom": 134, "magnetic_order": "none"}, "notes_on_the_results": {"notes": ["The remaining notes are on the crystal's structure and ground state.", "Its volume ends 7% smaller than in the measured structure from which it began. The calculation leaves out thermal and zero-point expansion."]}, "run_times": {"this_property": ["Our DFT code, r²SCAN+rVV10 single point with Bader charges (40 atoms, 120 k-points): 33 s on 16 vCPUs (Intel Xeon)."]}}